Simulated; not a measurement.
{"property": "capture of carriers at a defect's level", "host": "wurtzite GaN", "formula": "GaN", "space_group": "P6_3mc", "defect": "Al on a site of Ga next to Mn on a site of Ga", "symbol": "Al_Ga–Mn_Ga", "level": "(0/-1)", "series": ["Capture at the levels of Al_Ga–Mn_Ga in wurtzite GaN", "Capture at the (0/-1) level of Al_Ga in wurtzite GaN, alone and with a neighbouring defect", "Capture at the (0/-1) level of Mn_Ga in wurtzite GaN, alone and with a neighbouring defect"], "method": "Every value is calculated by DFT, and not measured, in our plane-wave PAW DFT code. Each is under its method's name: the screened hybrid HSE06; DD-r²SCAN, which is r²SCAN with a share of 1/ε∞ = 0.184 of unscreened exact exchange; the middle-range hybrid HISS; or plain r²SCAN, whose gap is too narrow. The cell has 156 sites, on r²SCAN's lattice, with one mean-value k-point and smooth cutoffs centred on 480 eV (HSE06 and HISS) and 510 eV (DD-r²SCAN and r²SCAN). Each charge's start came from a search of many sites, shapes and spins in r²SCAN and HSE06, on an earlier build. HSE06 relaxed those starts. To find two states that a downhill path joins, one charge's structure is then given the other charge and relaxed. Each method relaxed both states at those spins, and followed each along the line through the minima, with closed shells kept unpolarised. Lower electronic states were searched for at both minima's structures, and not at the other points. The points take a looser SCF tolerance than the default, which moved a test's energy by under 0.2 meV. Where the carrier leaves its orbital on the defect, the difference of the two curves is extended as a straight line. Levels have Kumagai and Oba's correction (Phys. Rev. B 89, 195205), and count from that method's own band edges. The ions beyond the cell are added, as a second vibration that a point charge displaces, to the relaxation energies, Huang–Rhys factors, light, barriers and cross-sections. Cross-sections follow Alkauskas, Yan and Van de Walle (Phys. Rev. B 90, 075202), on each method's anharmonic curves. All take HSE06's electron–phonon coupling with the bands within 26 meV of the edge, uncorrected for the cell's charge, and a point charge's Sommerfeld factor at HSE06's harmonic mean mass. That analysis is by our own code. There is no spin–orbit coupling, dispersion term, vibrational entropy or narrowing of the gap by vibrations.", "lab_check": {"result": "This kind missed most of the marks that were set before it was compared with measurements. Only its levels passed. The figures are HSE06's, mostly for Si, Ge and GaN, and no gate oxide or silicon nitride was checked.", "levels": "Passed in HSE06 and DD-r²SCAN, and missed in the other two. 55 of 57 were found, and missed by 0.13 eV on average (10% of the gap), and by up to 0.67. DD-r²SCAN's missed by 0.13, HISS's by 0.18 and r²SCAN's by 0.28. Differences within a host missed by 0.14 eV, which is 90% of their mean size, though those over 0.2 eV had the right sign in 93% of pairs. The only three in oxides (Ga₂O₃ and ZnO) were all about 0.4 eV too shallow (34 to 71% of their depth). HSE06's gaps of GaN and AlN are 8% too narrow, and the other hybrids' 5 to 16% too wide. Oxides' gaps may be further off.", "relaxation_energies": "Missed. 20 were too large by 0.17 eV on average (53% of the measured mean), as an offset and not a factor, and the other hybrids' were larger still. In GaN about 0.07 eV of that comes from how the measured ones are defined. Changes within a host were good to 28%, and those over 0.1 eV had the right sign in 96% of pairs. Ten phonon energies were 37% too low, largely as they leave out the ions beyond the cell.", "light": "Missed. All 16 energies were too low, by 0.45 eV on average (17%; DD-r²SCAN's missed by 12% and HISS's by 11%) and by up to 1.3 in ZnO, though changes over 0.2 eV within a host all had the right sign. Ten widths in GaN were within 11% on average, but their order was unreliable.", "cross_sections": "Missed badly. 30 of 44 got a value. The 16 that release under three times their relaxation energy were off by a median factor of 10, and by up to 10⁵. The other 14 were off by a median factor of about 6,000, and by up to 10¹⁰ or more, nearly all too low, as were all 7 at attractive centres.", "barriers": "Missed. The cross-sections' own had a value for only 11, which missed by 0.02 eV on average, or as much as their size. Of the 16 classical barriers on the curves, 8 were under 0.1 eV, and the rest were 0.12 to 2.3 eV. So a high barrier or a small cross-section here doesn't show that the real capture is slow."}, "known_error": "A random sample, of 69 levels of 25 defects, was repeated in HSE06 in a cell about twice as large, at one k-point. In gaps over 2 eV the levels moved by 0.3% of the gap on average, the relaxation energies by 1.5% of their mean and the barriers by 5% of theirs. In narrower gaps those were 1.3%, 7% and 27%, the last mostly in a few cases. Cross-sections typically moved under twofold, but at worst by over 10⁵ (in Ge). By the later, fuller set of those repeats, about one in nine distances between the minima, and one in seven Huang–Rhys factors, moved by 10% or more. Searching 26 crossings in all coordinates changed their barriers by about 20% of their mean, and lowered 5 by over 0.1 eV. In a small cell, VASP's HSE06 repeated 172 sums of the two relaxation energies to 0.3% of their mean in the wider gaps, and to 0.5% in the narrower. In one more it ended in another electronic state, and was 55% higher. A barrier that rests on an extended curve is rough. Searching 61 defects again, with three times the random moves, found a lower state at 7 of their 183 stable charges (4%).", "definitions": "Q is the mass-weighted distance along the straight line from the higher charge's minimum (x = 0) to the lower's (x = 1). A charge's relaxation energy is its energy at the other's structure above its own minimum. Its phonon energy is from the cell's curvature along Q about that minimum, and its Huang–Rhys factor counts the phonons in its relaxation. A barrier on the curves is the least classical energy at which the two states meet, with the carrier at its band's edge. Tunnelling or a crossing off the line can make a real activation energy far lower, and a repulsive centre's field adds to it. Marcus's is (released − λ)²/4λ, for the mean relaxation energy λ, where the two are within twofold. A capture is inverted if it releases more than the final charge's relaxation energy. Light's energies are vertical ones, between the level and that band's edge. They're given where they lie in the gap and both charges keep the carrier on the defect, and don't show that it glows. A width is at half height, for a Gaussian. It takes one vibration along the line for all those in the cell, and so is narrower than they would give wherever soft and stiff ones both take part. A cross-section is for direct capture by many phonons alone, into one final structure, and is the coefficient over √(3kT/m), with the density-of-states mass. It leaves out capture through excited or hydrogen-like states, other vibrations, Auger capture and light, so a real one can be far larger. The carrier is taken to be in its band, though many oxides trap holes by themselves. A host's atom between the sites, with an empty site beside it, has sometimes just swung aside by about 1 Å, with its bonds whole. A small v is a vacancy.", "band_gap_eV": {"HSE06": 3.21, "DD-r²SCAN": 3.69, "HISS": 4.06, "r²SCAN": 2.36}, "level_above_valence_band_eV": {"HSE06": 1.61, "DD-r²SCAN": 1.75, "HISS": 1.68, "r²SCAN": 1.42}, "distance_between_the_minima_u½Å": {"HSE06": 1.28, "DD-r²SCAN": 1.22, "HISS": 1.25, "r²SCAN": 1.26}, "longest_move_of_an_atom_Å": {"HSE06": 0.16, "DD-r²SCAN": 0.16, "HISS": 0.17, "r²SCAN": 0.14}, "part_of_each_relaxation_energy_from_ions_beyond_the_cell_eV": 0.14, "states": [{"charge": 0, "net_spin_μB": 4, "structure_in_HSE06": "One Al lies on a 4-fold site of Ga, with 4 N at 1.87 to 1.91 Å. One Mn lies on a 4-fold site of Ga, with 4 N at 1.93 to 2.03 Å. Those two atoms are 3.20 Å apart.", "relaxation_energy_eV": {"HSE06": 0.65, "DD-r²SCAN": 0.64, "HISS": 0.71, "r²SCAN": 0.57}, "phonon_energy_meV": {"HSE06": 54, "DD-r²SCAN": 57, "HISS": 60, "r²SCAN": 50}, "Huang_Rhys_factor": {"HSE06": 11.0, "DD-r²SCAN": 10.0, "HISS": 11.0, "r²SCAN": 10.0}}, {"charge": -1, "net_spin_μB": 5, "structure_in_HSE06": "One Al lies on a 4-fold site of Ga, with 4 N at 1.85 to 1.91 Å. One Mn lies on a 4-fold site of Ga, with 4 N at 2.07 to 2.08 Å. Those two atoms are 3.18 Å apart.", "relaxation_energy_eV": {"HSE06": 0.73, "DD-r²SCAN": 0.73, "HISS": 0.81, "r²SCAN": 0.63}, "phonon_energy_meV": {"HSE06": 53, "DD-r²SCAN": 55, "HISS": 58, "r²SCAN": 50}, "Huang_Rhys_factor": {"HSE06": 13.0, "DD-r²SCAN": 12.0, "HISS": 13.0, "r²SCAN": 11.0}}], "electron_capture": {"reaction": "Al_Ga–Mn_Ga(0) + e⁻ → Al_Ga–Mn_Ga(-1)", "centre": "neutral", "energy_released_eV": {"HSE06": 1.61, "DD-r²SCAN": 1.94, "HISS": 2.38, "r²SCAN": 0.95}, "barrier_on_the_curves_eV": {"r²SCAN": 0.04}, "Marcus's_barrier_eV": {"HSE06": 0.3, "DD-r²SCAN": 0.57, "HISS": 0.86, "r²SCAN": 0.05}, "emitted_light_eV": {"HSE06": 0.88, "DD-r²SCAN": 1.21, "HISS": 1.57, "r²SCAN": 0.32}, "its_width_at_0_K_eV": {"HSE06": 0.51, "DD-r²SCAN": 0.52, "HISS": 0.56}, "absorbed_light_that_frees_the_carrier_eV": {"HSE06": 2.26, "DD-r²SCAN": 2.58, "HISS": 3.09, "r²SCAN": 1.52}, "doubts_on_the_cross_section": "The coupling is that of one of several orbitals of nearly the same energy, so the carrier's own may differ.", "direct_multiphonon_cross_section_at_300_K_cm²": {"HSE06": 3.1e-19, "DD-r²SCAN": 8.4e-21, "HISS": 2.3e-22, "r²SCAN": 1.9e-17}, "its_range_among_the_hybrids_in_decades": 3.1, "in_HSE06": {"coupling_eV_per_u½Å": 0.0046, "coupling_taken_at": "Al_Ga–Mn_Ga(-1)", "Sommerfeld_factor_at_300_K": 1.0, "coefficient_at_300_K_cm³_per_s": 8.2e-12, "cross_section_cm²": {"150 K": 2.4e-19, "450 K": 5.4e-19}, "its_activation_energy_near_300_K_eV": 0.03}}, "hole_capture": {"reaction": "Al_Ga–Mn_Ga(-1) + h⁺ → Al_Ga–Mn_Ga(0)", "centre": "attractive", "energy_released_eV": {"HSE06": 1.61, "DD-r²SCAN": 1.75, "HISS": 1.68, "r²SCAN": 1.42}, "barrier_rests_on_an_extended_curve_in": "HSE06, DD-r²SCAN, HISS and r²SCAN", "Marcus's_barrier_eV": {"HSE06": 0.3, "DD-r²SCAN": 0.41, "HISS": 0.27, "r²SCAN": 0.28}, "emitted_light_eV": {"HSE06": 0.95, "DD-r²SCAN": 1.11, "HISS": 0.97, "r²SCAN": 0.85}, "its_width_at_0_K_eV": {"HSE06": 0.44, "DD-r²SCAN": 0.44, "HISS": 0.46, "r²SCAN": 0.41}, "absorbed_light_that_frees_the_carrier_eV": {"HSE06": 2.33, "DD-r²SCAN": 2.48, "HISS": 2.49, "r²SCAN": 2.04}, "doubts_on_the_cross_section": "An attractive centre often captures much faster through its hydrogen-like states.", "direct_multiphonon_cross_section_at_300_K_cm²": {"HSE06": 5.9e-18, "DD-r²SCAN": 5.6e-19, "HISS": 2.4e-18, "r²SCAN": 1.2e-17}, "its_range_among_the_hybrids_in_decades": 1.0, "in_HSE06": {"coupling_eV_per_u½Å": 0.011, "coupling_taken_at": "Al_Ga–Mn_Ga(0)", "Sommerfeld_factor_at_300_K": 12.0, "coefficient_at_300_K_cm³_per_s": 5.9e-11, "cross_section_cm²": {"150 K": 5.3e-18, "450 K": 1.1e-17}, "its_activation_energy_near_300_K_eV": 0.03}}, "agreement_between_methods": {"the_level_lies": {"in the gap's lower half": "HSE06, DD-r²SCAN and HISS", "in the gap's upper half": "r²SCAN"}, "the_lower_barrier_on_the_curves_is": {"the electron's": "HSE06, DD-r²SCAN and r²SCAN", "the hole's": "HISS"}, "the_electron's_capture_is": {"inverted": "HSE06, DD-r²SCAN, HISS and r²SCAN"}, "the_hole's_capture_is": {"inverted": "HSE06, DD-r²SCAN, HISS and r²SCAN"}, "range_of_λ_among_the_hybrids_as_percent_of_its_mean": 10}, "atoms_in_HSE06": {"orbital_that_takes_the_carrier": "By Löwdin's projections at x = 0.5 and one k-point, which can make like atoms differ, it has 45% on Mn1 (mostly d), 21% on N5 (mostly p), 11% on N6 (mostly p) and 6% on N1 (mostly p), and 2% on the half of the atoms that is furthest from the defect.", "bonds_and_near_distances_that_change_most_Å_from_0_to_-1": ["N5–Mn1 1.927 → 2.077", "N6–Mn1 1.964 → 2.075", "N1–Mn1 1.996 → 2.081", "Ga3–N5 1.985 → 1.905", "Ga1–N6 1.976 → 1.910", "N5–Ga2 1.961 → 1.906"], "columns": "atom | place at x = 0, in Å from the defect's middle | move to x = 1, in Å | moments at x = 0 and 1, in μB | Bader charges likewise", "nearest_atoms": ["Al1 | 0.81 1.38 0.00 | -0.02 -0.01 -0.01 | 0.02 0.02 | 2.48 2.48", "Mn1 | -0.81 -1.38 0.00 | 0.02 0.00 0.00 | 3.66 4.41 | 1.57 1.32", "N1 | -0.73 0.52 -0.60 | -0.02 0.07 -0.06 | 0.06 0.07 | -1.88 -1.94", "N2 | 0.81 3.17 -0.62 | 0.01 0.00 0.01 | 0.00 0.00 | -1.88 -1.88", "N3 | 2.36 0.47 -0.62 | -0.01 0.00 0.00 | 0.00 0.00 | -1.88 -1.88", "N4 | 0.80 1.37 1.91 | 0.00 0.00 0.00 | 0.00 0.00 | -1.87 -1.88", "N5 | -0.84 -1.39 1.93 | 0.04 -0.01 0.15 | -0.03 0.07 | -1.59 -1.72", "N6 | -2.41 -2.35 -0.60 | -0.07 -0.02 -0.08 | 0.03 0.07 | -1.66 -1.72", "N7 | 0.84 -2.34 -0.66 | 0.06 -0.03 -0.01 | 0.09 0.07 | -1.71 -1.72", "Ga1 | -2.38 -2.32 -2.57 | -0.02 0.00 -0.01 | 0.01 0.02 | 1.68 1.69", "Ga2 | -0.80 0.47 2.57 | 0.01 -0.03 0.02 | 0.01 0.02 | 1.69 1.68", "Ga3 | 0.79 -2.32 2.57 | 0.00 0.00 0.04 | 0.01 0.02 | 1.68 1.69"]}, "curves_in_HSE06": {"columns": "x | Q in u½Å | the cell's energy in eV above its own minimum, of Al_Ga–Mn_Ga(0) | of Al_Ga–Mn_Ga(-1). Brackets mark a point that the curve leaves out, as one charge's electrons are changing their state there or before it, and a dash one that wasn't obtained.", "points": ["-1.91 | -2.45 | 2.622 | (5.018)", "-1.44 | -1.85 | 1.420 | 3.766", "-0.98 | -1.25 | 0.620 | 2.422", "-0.50 | -0.64 | 0.155 | 1.360", "0.00 | 0.00 | 0.000 | 0.584", "0.25 | 0.32 | 0.035 | 0.324", "0.50 | 0.64 | 0.136 | 0.142", "0.75 | 0.96 | 0.297 | 0.035", "1.00 | 1.28 | 0.511 | 0.000", "1.50 | 1.92 | (1.016) | 0.133", "2.07 | 2.65 | – | 0.588", "2.66 | 3.41 | – | 1.387", "3.31 | 4.24 | – | 2.586"]}, "host_crystal": {"primitive_cell_Å": ["3.1839 0.0000 0.0000", "-1.5920 2.7574 0.0000", "0.0000 0.0000 5.1846"], "supercell_matrix": [[3, -1, 1], [-2, -3, 2], [1, -2, -2]], "nearest_image_Å": 12.6, "means_over_directions_in_r²SCAN": {"optical_permittivity": 5.43, "static_permittivity": 9.95, "mean_longitudinal_optical_phonon_meV": 91}, "masses_of_one_band_and_valley_in_HSE06": {"electron": {"density_of_states": 0.2, "harmonic_mean": 0.2}, "hole": {"density_of_states": 1.4, "harmonic_mean": 0.51}}}, "run_times": ["HSE06 relaxation and search for lower electronic states in our DFT code, 3 runs (156 atoms): 32 to 64 s each on one H100.", "HSE06 in our DFT code: both charges' relaxations, the points of both curves, and the searches for lower electronic states (156 atoms): 262 s on one H100.", "HSE06 relaxation of the perfect supercell, and band edges in the primitive cell, in our DFT code (156 atoms): 19 s on one H200.", "HSE06 electron–phonon couplings with the band edges in our DFT code (156 atoms): 174 s on one H100.", "DD-r²SCAN in our DFT code: both charges' relaxations, the points of both curves, and the searches for lower electronic states (156 atoms): 327 s on one H100.", "DD-r²SCAN relaxation of the perfect supercell, and band edges in the primitive cell, in our DFT code (156 atoms): 17 s on one H200.", "HISS in our DFT code: both charges' relaxations, the points of both curves, and the searches for lower electronic states (156 atoms): 320 s on one H100.", "HISS relaxation of the perfect supercell, and band edges in the primitive cell, in our DFT code (156 atoms): 28 s on one H200.", "r²SCAN in our DFT code: both charges' relaxations, the points of both curves, and the searches for lower electronic states (156 atoms): 1,338 s on 32 vCPUs (Intel Xeon 6975P-C).", "r²SCAN relaxation of the perfect supercell, and band edges in the primitive cell, in our DFT code (156 atoms): 12 s on one H200."]}